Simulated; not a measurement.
{"formula": "NH4CuPO4·H2O", "space_group": "Pmn2_1", "property": "band gap and magnetic moments under pressure", "method": {"name": "r²SCAN+rVV10, from cells of slightly less and more volume with the shape and atoms relaxed, at 0 K", "program": "dft", "known_error": "In our tests of r²SCAN on nine mostly stiff crystals without moments, the gap's dE/d ln V was on average 1.0 eV from the measured one and its dE/dP 7 meV per GPa, though a soft crystal's error per GPa can be many times that, and those tests say nothing of a magnet's slopes."}, "notes": ["Its molecules, chains or layers are only weakly bound to one another, so the modulus, and any slope per GPa, is rough.", "The remaining notes are on the crystal's structure and ground state.", "A real form can lie above another if it is made at high pressure or temperature. DFT can also misrank two forms, as r²SCAN puts rutile above anatase, and hcp Co above bcc.", "r²SCAN binds monovalent Cu in oxides too weakly against divalent Cu and the metal, by about 0.1 eV for each Cu atom in our test against measurement. So it makes Cu₂O unstable against CuO and Cu, though the real one is stable.", "Without a U, the gap in r²SCAN+rVV10 of a compound with moments on an open d shell can be several times too narrow.", "r²SCAN+rVV10 can choose the wrong magnetic order, or give one to a crystal that really has none."], "caution": "Some of these results are doubtful; see the notes after them.", "structure": {"cell": {"a": 5.692, "b": 8.659, "c": 4.694}, "sites": [["N", "2a", 0, 0.0334, 0], ["H", "2a", 0, 0.9648, 0.1841], ["H", "2a", 0, 0.964, 0.8181], ["H", "4b", 0.1371, 0.3249, 0.4772], ["H", "4b", 0.1484, 0.1007, 0.9983], ["Cu", "2a", 0, 0.4737, 0.9075], ["P", "2a", 0, 0.6929, 0.4616], ["O", "2a", 0, 0.3112, 0.6016], ["O", "2a", 0, 0.6558, 0.1417], ["O", "2a", 0, 0.8699, 0.4936], ["O", "4b", 0.2191, 0.624, 0.6115]], "relaxed_in": "r²SCAN+rVV10", "starting_structure": "a measured one from the Crystallography Open Database"}, "values": {"gap_slope_with_pressure_meV_per_GPa": -8.5, "gap_slope_with_log_volume_eV": 0.48, "least_direct_gap_slope_with_log_volume_eV": 0.45, "log_moment_slope_with_log_volume": 0.0, "hydrostatic_bulk_modulus_GPa": 56.0}, "ground_state": {"method": "r²SCAN+rVV10", "program": "dft", "energy_above_hull_meV_per_atom": 19, "band_gap_eV": 0.34, "magnetic_order": "ferromagnetic", "kind_of_order_is_decided_in_this_method": false}, "notes_on_the_results": {"notes": ["With 1% less and more volume (steps of 0.01 in ln V), and the shape and atoms relaxed, in the same magnetic order, the pressure changes by +0.57 and −0.55 GPa, which is a bulk modulus of 56.0 GPa. Each 1% of volume changes a by 0.20%, b by 0.50% and c by 0.30%.", "The r²SCAN+rVV10 gap changes by −5 meV when squeezed and by +5 meV when stretched, so dE/d ln V is 0.48 eV and dE/dP is −8.5 meV per GPa.", "The least direct gap changes by −5 meV when squeezed and by +5 meV when stretched, so its dE/d ln V is 0.45 eV and its dE/dP is −8.1 meV per GPa.", "The integral of the spin density's size, which is 0.08 μB per atom, changes by 0.00% when squeezed and by 0.00% when stretched, so d ln m/d ln V is 0.00. The net moment doesn't change.", "Its elastic constants didn't settle whether the structure is mechanically stable, and these results are for it with its symmetry kept.", "A slope of under 1 eV in the volume is within the method's error, so even its sign is unsure.", "The remaining notes are on the crystal's structure and ground state.", "Another structure of this formula, one from the Materials Project in space group P2_1/c, lies 19 meV per atom below the crystal.", "The magnetic order is undecided, since the lowest states are too close to rank with confidence."]}, "run_times": {"this_property": ["r²SCAN+rVV10 relaxation in a fixed cell, 6 runs (28 atoms, 180 k-points, spin-polarised): from 20 s (1 step) to 72 s (7 steps) on 16 vCPUs (AMD EPYC), summing to 4.6 min.", "r²SCAN+rVV10 single point with band energies, 3 runs (28 atoms, 180 k-points, bands at 64 k-points, spin-polarised): 28 to 33 s each on 16 vCPUs (AMD EPYC), summing to 91 s.", "Together these used 97 vCPU-minutes."]}}